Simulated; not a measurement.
{"formula": "YScPdCu", "space_group": "F-43m", "property": "relaxed structure and formation energy", "method": {"name": "r²SCAN", "program": "dft", "known_error": "On alloys and other crystals with few anions or none in our tests, it missed measured formation enthalpies by 0.05 eV per atom and volumes by 1.5% on average. Its competing phases and elements may have used any of our builds. Put on one zero, their energies agreed within 0.13 meV per atom in nine of ten, but about one magnetic run in fifty ended in another state."}, "notes": ["A learned potential took the relaxation's first steps, and DFT finished it. No distortion of lower symmetry was looked for, except any that an order of spins or orbitals brings, so the crystal may be unstable against one.", "The hull is built from a list of measured and predicted phases of these elements, in the same method. Most of those were relaxed by a learned potential and then loosely by DFT, which in a few left the potential's cell as it was.", "In our tests the cohesive energies of 22 transition metals missed by 0.4 eV per atom on average, and a compound carries its elements' errors in proportion.", "The states at the Fermi level are averaged over about 0.1 eV.", "Our list of phases has no other structure of this formula, so none was compared."], "structure": {"cell": {"a": 6.765}, "sites": [["Y", "4a", 0, 0, 0], ["Sc", "4b", 0.5, 0.5, 0.5], ["Pd", "4c", 0.25, 0.25, 0.25], ["Cu", "4d", 0.75, 0.75, 0.75]], "relaxed_in": "r²SCAN", "before_relaxation": {"source": "a calculated one from the Alexandria database", "space_group": "F-43m", "cell": {"a": 6.809}, "sites": [["Y", "4a", 0, 0, 0], ["Sc", "4b", 0.5, 0.5, 0.5], ["Pd", "4c", 0.25, 0.25, 0.25], ["Cu", "4d", 0.75, 0.75, 0.75]]}}, "values": {"formation_energy_eV_per_atom": -0.54, "energy_above_hull_meV_per_atom": 56, "cohesive_energy_eV_per_atom": 4.58, "band_gap_eV": 0.0, "states_at_fermi_level_per_eV_per_atom": 0.69, "unenhanced_sommerfeld_coefficient_mJ_per_K2_per_mol_of_atoms": 1.63, "density_g_per_cm3": 6.52, "volume_Å3_per_atom": 19.35, "magnetic_order": "none", "dimensions_of_bonding": 3, "is_polar": false, "nearest_neighbours_Å": {"Sc–Pd": 2.93, "Y–Cu": 2.93, "Y–Pd": 2.93}, "neighbours": {"Y": "4 Cu at 2.93 Å, 4 Pd at 2.93 Å and 6 Sc at 3.38 Å", "Sc": "4 Pd at 2.93 Å, 4 Cu at 2.93 Å and 6 Y at 3.38 Å", "Pd": "4 Y at 2.93 Å, 4 Sc at 2.93 Å and 6 Cu at 3.38 Å", "Cu": "4 Y at 2.93 Å, 4 Sc at 2.93 Å and 6 Pd at 3.38 Å"}, "lowest_mixture_of_other_formulas": [{"formula": "ScCu", "space_group": "Pm-3m", "share_of_atoms": 0.5, "formation_energy_eV_per_atom": -0.27, "structure_is_from": "the Materials Project"}, {"formula": "YPd", "space_group": "Cmcm", "share_of_atoms": 0.5, "formation_energy_eV_per_atom": -0.921, "structure_is_from": "the Materials Project"}], "energy_above_that_mixture_meV_per_atom": 56}, "notes_on_the_results": {"notes": ["The formation energy is relative to hcp Y (ferromagnetic in r²SCAN, unlike the real metal; the moments lower that metal by about 40 meV per Y atom), hcp Sc (ferromagnetic in r²SCAN, unlike the real metal; the moments lower that metal by about 40 meV per Sc atom), fcc Pd (ferromagnetic in r²SCAN, unlike the real metal; the moments lower that metal by about 10 meV per Pd atom) and fcc Cu.", "No lower state came from starting with parallel or opposed spins."]}, "run_times": {"relaxation_and_ground_state": ["The learned potential PET-MAD, first guess at the structure, which DFT may not use (4 atoms): 12 s on 4 vCPUs (AMD EPYC).", "r²SCAN single point, 8 runs: from 6 s (4 atoms, 5×5×5 k-mesh, spin-polarised) to 23 s (8 atoms, 256 k-points, spin-polarised, light settings) on 4 vCPUs (Intel Xeon), summing to 95 s.", "r²SCAN relaxation, 2 runs (4 atoms, 4 steps): 10 s (8×8×8 k-mesh) and 21 s (14×14×14 k-mesh) on 4 vCPUs (Intel Xeon).", "r²SCAN single point with band energies (4 atoms, 8×8×8 k-mesh, bands at 108 k-points): 10 s on 4 vCPUs (Intel Xeon).", "Together these used 9.9 vCPU-minutes."]}}